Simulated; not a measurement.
{"title": "HF breaking the Si–O back bond of (*O)₂Si(OH)₂, on α-cristobalite SiO₂(101) with 4.9 single silanols per nm² (after 1 H₂O)", "sort": "cleavage of a back bond", "process": "chemical etching, by neutral molecules or atoms in a vacuum, with no ions, light or solvent", "equation": "(*O)₂Si(OH)₂ + HF(g) → (*O)SiF(OH)₂ + *OH", "notation": "A star marks an atom that is bound to the rest of the solid, a dot a dangling bond, and (g) one molecule or atom in the gas.", "surface": "α-cristobalite SiO₂(101) with 4.9 single silanols per nm². The surface had already been through (*O)₃Si(OH) + H₂O(g) → (*O)₂Si(OH)₂ + *OH. Each earlier step gave the lowest such product that a search found, whatever its barrier.", "molecules": ["HF, hydrogen fluoride"], "series": [{"series": "A molecule breaks one of a surface atom's bonds (the proton's relay: none; the surface: α-cristobalite SiO₂(101) with 4.9 single silanols per nm²; the site: 1; the bond: to *O (a back bond); the atom's end groups: (OH)₂; the atom's bonds to the solid: 2; the earlier steps: 1 × H₂O)", "what_changes": "the etchant", "here": "HF"}, {"series": "A molecule breaks one of a surface atom's bonds (the etchant: HF; the proton's relay: none; the atom's end groups: (OH)₂; the atom's bonds to the solid: 2; the earlier steps: 1 × H₂O; the kind of bond: one to the solid)", "what_changes": "the surface and its site, and where an atom has unlike bonds the one that breaks", "here": "α-cristobalite SiO₂(101) with 4.9 single silanols per nm²; site 1; (*O)₂Si(OH)₂; bond to *O (a back bond)"}, {"series": "A molecule breaks one of a surface atom's bonds (the etchant: HF; the proton's relay: none; the surface: α-cristobalite SiO₂(101) with 4.9 single silanols per nm²; the site: 1; the atom's end groups at first: (OH); the kind of bond: one to the solid; the earlier steps' gas: H₂O)", "what_changes": "the number of earlier steps on that atom", "here": "1, (*O)₂Si(OH)₂, bond to *O (a back bond)"}], "method": {"slab": "The slab was cut from the bulk crystal, with two sheets of tetrahedra. Its lowest layers are held at the bulk's places, and their cut bonds are capped with H. Its top was annealed with the learned potential PET-MAD-S 1.6, and r²SCAN+rVV10 then chose among several forms. For this record DFT relaxed all but the 40 held atoms of the slab's 115 (Si₃₂H₁₈O₆₅), in a periodic cell of 12.86 by 12.86 Å at 99° (1.63 nm²) that is 22.5 Å high. The cell's sides and the held atoms' places were set beforehand, with our DFT code, another plane-wave PAW code.", "dft": "Plane-wave PAW DFT in VASP 6.6.1, with a cutoff of 500 eV, the Γ point alone, Gaussian smearing of 0.01 eV and a dipole correction. Each gas is one molecule in a box, at the same cutoff. The PAW datasets are VASP's F_GW_new, H_GW, O_GW_new and Si, whose projectors are applied in real space on slabs. Structures were converged on r²SCAN+rVV10's own forces, to 0.03 eV/Å unless a doubt says otherwise, by our optimiser, in which a learned potential only chooses the next point. Each energy is then a single point from a fresh start, with its total moment held at a whole number. Where a closed shell on a slab had orbitals that polarise easily, or a narrow gap, a start with opposed moments was tried too, and a triplet if that won, if the gap was narrow or, in r²SCAN+rVV10, if one atom had filled and empty levels close together. A molecule with a small gap was tried at other total moments. Other methods began from r²SCAN+rVV10's moments, and on a slab kept an open shell's total. The lowest state is given, and that search can miss a lower one. The values in HSE06-D3(BJ), rev-vdW-DF2 and RPBE are such single points on r²SCAN+rVV10's structures, and not those methods' own minima or saddles. RPBE has no dispersion term, so can put a state that dispersion binds, as it does a large adsorbed molecule, far too high. Short launches in RPBE start each run, seed its spins, and print the charges of r²SCAN+rVV10's orbitals, which they then hold still. Their energies and forces, of which VASP can warn, aren't used. HSE06's exact exchange is on VASP's coarser grid (PRECFOCK = Fast), which by an estimate puts about 1% of such cases off by 0.02 to 0.05 eV, or over 10% of a small value.", "search": "Paths were searched with the potential PET-MAD (PET-MAD-S 1.6, learned from r²SCAN without spin), with D3(BJ) added. From 2 choices of reacting atoms it relaxed 175 poses with the bonds half made, tried to climb from 25 of them to saddles, and drove the bonds from 16 other starts, and found 25 paths, repeats included. 4 of the lowest paths were then tried in DFT. Each saddle has a negative curvature in DFT, and was followed down on both sides. A lower path, or another reaction altogether, may exist. Any barrier between the gas and the path's start wasn't searched for in DFT. Beside those counts, a second search from 36 new starts, with another learned potential, offered DFT one further path. The lowest product was also sought by a second search, from new starts. ", "zero_point_terms": "They are harmonic, from the vibrations of 10 atoms at and around the reacting bonds, with all the others held. DFT's are from central differences of 0.03 Å, which soften the turning of an X–H, so that a free H₂'s or HF's reads up to about 200i cm⁻¹. "}, "known_errors": ["Where 17 saddles from the same search were set against experiments, mostly for small molecules on silicon and metals, r²SCAN+rVV10's energy from the gas was off by 0.38 eV on average (70% of their mean size), and too low in 16. Against seven measured activation energies of eliminations from silanes, halodisilanes and germanes in the gas, r²SCAN+rVV10 with zero-point terms was off by 0.18 eV on average (8%), and missed our mark on the changes between like reactions (0.28 eV off, or about 100% of their mean size). On those molecules ωB97M-V (7%) and CCSD(T) (5%) met our marks. The highest step of one atom's removal didn't predict the measured activation energies of eight whole etches of Si and SiO₂, and missed our mark. Three of those, all by halogens or their atoms, had a stage for which no path to a stable product was found, and the other five were off by 0.8 eV on average (about 80%). These checks, and any counts of repeated searches, are from calculations in our DFT code, another code. The quickest 26 of 28 steps that were searched afresh in both codes had the same sort of outcome, though in one a search found only a part of the path. Their r²SCAN+rVV10 barriers and other energies differed by a mean 0.018 eV (under 2%), and by at most 0.05 eV but for two reaction energies (0.13 and 0.28 eV), whose searches probably found different products. The other 2 weren't compared.", "In a random 44 steps with a whole barrier, a harder search from another seed moved that by a mean 0.04 eV (3%), and lowered no highest saddle by over 0.05 eV, but in two it found only a barrier 0.3 or 0.5 eV (5 or 48%) higher. Of eight with a partial or stray path, it lowered one by 1.05 eV (75% of those barriers' mean). Of 11 with no barrier, it gave a saddle in one. ", "Energies are electronic ones, extrapolated to no smearing, with no zero-point, thermal or entropy terms and no spin–orbit coupling. They hold for this slab and coverage, and the slab's size wasn't varied for this case.", "A surface that earlier steps prepared may not be in its lowest form. "], "reacting_bonds": {"mechanism_searched": "The reacting Si atom gains F, and the O atom from which it parts gains H.", "site_and_mechanism": "directly", "bonds_to_form": ["Si81–F116", "O85–H117"], "bonds_to_break": ["F116–H117", "Si81–O85"]}, "outcome": "Three saddles were found on the path. On the way other bonds change, and later change back (in intermediate 1, O113–H117 formed). A proton is held on the way by the surface's own O, so the surface helps this path as a base or a relay would. The proton goes by way of an OH on the reacting atom itself. ", "values": [{"quantity": "barrier", "definition": "The energy of saddle 3 less that of the path's start. It's the path's largest rise from a minimum to a later saddle.", "eV": {"r²SCAN+rVV10": 1.13, "HSE06-D3(BJ)": 1.23, "rev-vdW-DF2": 1.07, "RPBE": 1.2}, "agreement": "The slab's 3 methods with dispersion span 0.16 eV, or 14% of r²SCAN+rVV10's value.", "zero_point_term_to_add_eV": {"r²SCAN+rVV10": -0.08}}, {"quantity": "saddle's energy from the gas", "definition": "The energy of saddle 3 less that of the reactants apart. It's negative where the saddle lies below the gas's level.", "eV": {"r²SCAN+rVV10": 0.47, "HSE06-D3(BJ)": 0.62, "rev-vdW-DF2": 0.49, "RPBE": 0.88}, "agreement": "The slab's 3 methods with dispersion agree on the sign, and span 0.15 eV, or 32% of r²SCAN+rVV10's value. RPBE, without dispersion, has the same sign as r²SCAN+rVV10.", "zero_point_term_to_add_eV": {"r²SCAN+rVV10": 0.02}}, {"quantity": "reverse barrier", "definition": "The energy of saddle 3 less that of the path's end. It's the largest such rise on the way back from the path's end.", "eV": {"r²SCAN+rVV10": 0.98, "HSE06-D3(BJ)": 0.99, "rev-vdW-DF2": 0.87, "RPBE": 0.94}, "agreement": "The slab's 3 methods with dispersion span 0.12 eV, or 12% of r²SCAN+rVV10's value.", "zero_point_term_to_add_eV": {"r²SCAN+rVV10": -0.08}}, {"quantity": "adsorption energy", "definition": "The energy of the path's start less that of the reactants apart. It's negative where the gas binds, before it reacts. Only places near the reacting sites were searched.", "eV": {"r²SCAN+rVV10": -0.66, "HSE06-D3(BJ)": -0.6, "rev-vdW-DF2": -0.58, "RPBE": -0.32}, "agreement": "The slab's 3 methods with dispersion agree on the sign, and span 0.08 eV, or 12% of r²SCAN+rVV10's value. RPBE, without dispersion, has the same sign as r²SCAN+rVV10.", "zero_point_term_to_add_eV": {"r²SCAN+rVV10": 0.1}}, {"quantity": "reaction energy", "definition": "The energy of the path's end less that of the reactants apart. It's negative where the step releases energy. The product is the minimum in which this path ends, and may not be the lowest.", "eV": {"r²SCAN+rVV10": -0.51, "HSE06-D3(BJ)": -0.37, "rev-vdW-DF2": -0.39, "RPBE": -0.06}, "agreement": "The slab's 3 methods with dispersion agree on the sign, and span 0.14 eV, or 27% of r²SCAN+rVV10's value. RPBE, without dispersion, has the same sign as r²SCAN+rVV10.", "zero_point_term_to_add_eV": {"r²SCAN+rVV10": 0.1}}, {"quantity": "reaction energy to the lowest product found", "definition": "The same equation's energy, to the lowest product of a separate search over sites and conformers, which a learned potential proposed and DFT relaxed. No path to that product is given. This case's series take this value. Its route or site: directly. In it Si81 is bonded to F116, O105, O78 and O113; O85 is bonded to H117 and Si61; F116 is bonded to Si81; H117 is bonded to O85.", "eV": {"r²SCAN+rVV10": -0.66, "HSE06-D3(BJ)": -0.54, "rev-vdW-DF2": -0.56, "RPBE": -0.23}, "agreement": "The slab's 3 methods with dispersion agree on the sign, and span 0.12 eV, or 18% of r²SCAN+rVV10's value. RPBE, without dispersion, has the same sign as r²SCAN+rVV10."}], "rate_constants": {"about": "log₁₀ of rates in s⁻¹ over one saddle at one site, by harmonic transition-state theory. Each takes its method's energies, and r²SCAN+rVV10's quantum vibrations of the atoms that the zero-point terms cover, with those under 50 cm⁻¹ raised to that. The spread is that of the methods with dispersion. It isn't the whole error, since tunnelling, other paths, anharmonic motion and the other atoms' entropy are left out. None is given where a barrier is too low for the theory, or from a molecule that the method binds by under 3kT. They haven't been checked against measurements, and aren't rates of growth or etching.", "tables": [{"of": "From the gas over saddle 3. It's for a free site and an ideal gas at 1 Torr, and holds while adsorbed molecules mostly desorb again. None is given where they would mostly fill the site.", "rates": [{"celsius": 25, "log10_per_second": {"r²SCAN+rVV10": -5.6, "HSE06-D3(BJ)": -8.2, "rev-vdW-DF2": -5.9, "RPBE": -12.5}, "spread_in_decades": 2.6}, {"celsius": 250, "log10_per_second": {"r²SCAN+rVV10": -2.3, "HSE06-D3(BJ)": -3.8, "rev-vdW-DF2": -2.5, "RPBE": -6.3}, "spread_in_decades": 1.5}, {"celsius": 600, "log10_per_second": {"r²SCAN+rVV10": -0.5, "HSE06-D3(BJ)": -1.4, "rev-vdW-DF2": -0.6, "RPBE": -2.9}, "spread_in_decades": 0.9}]}, {"of": "From the path's start over saddle 3. The molecule can desorb instead, so this doesn't rank gases by how readily they react.", "rates": [{"celsius": 25, "log10_per_second": {"r²SCAN+rVV10": -5.4, "HSE06-D3(BJ)": -7.0, "rev-vdW-DF2": -4.4, "RPBE": -6.6}, "spread_in_decades": 2.6}, {"celsius": 250, "log10_per_second": {"r²SCAN+rVV10": 2.3, "HSE06-D3(BJ)": 1.4, "rev-vdW-DF2": 2.9, "RPBE": 1.6}, "spread_in_decades": 1.5}, {"celsius": 600, "log10_per_second": {"r²SCAN+rVV10": 6.4, "HSE06-D3(BJ)": 5.9, "rev-vdW-DF2": 6.8, "RPBE": null}, "spread_in_decades": 0.9}]}, {"of": "Backwards from the path's end over saddle 3.", "rates": [{"celsius": 25, "log10_per_second": {"r²SCAN+rVV10": -2.8, "HSE06-D3(BJ)": -3.0, "rev-vdW-DF2": -1.0, "RPBE": -2.1}, "spread_in_decades": 2.0}, {"celsius": 250, "log10_per_second": {"r²SCAN+rVV10": 3.7, "HSE06-D3(BJ)": 3.6, "rev-vdW-DF2": 4.7, "RPBE": 4.1}, "spread_in_decades": 1.1}, {"celsius": 600, "log10_per_second": {"r²SCAN+rVV10": 7.2, "HSE06-D3(BJ)": 7.1, "rev-vdW-DF2": 7.8, "RPBE": 7.4}, "spread_in_decades": 0.7}]}]}, "notes": ["Where two minima follow each other on the path, the saddle between them wasn't located. They can differ in conformation or in bonding.", "No saddle was located between intermediate 2 and intermediate 3. But a chain of 11 DFT points joins them, in steps of at most 0.45 Å for an atom and 0.15 Å for a bond, and in r²SCAN+rVV10 its top lies at +0.04 eV, against +0.47 eV for saddle 3."], "states": {"about": "All of these are r²SCAN+rVV10's, unless a key names another method. An atom's number is its place in the cell, and a bonded neighbour is any atom within about 1.3 times the sum of the covalent radii, which at a saddle can be a mere contact. Energies count from the surface before the step, with any arriving gas far away. An imaginary wavenumber is from DFT's curvature along a direction that the optimiser's model gave, so its size is roughly a lower limit. Stiff vibrations are the harmonic ones above 1300 cm⁻¹, of the atoms around the reacting bonds alone. A slab's gap and edges are those of the whole thin slab at its k-points, surface states and underside included, so they aren't the material's own. Where a molecule has no bound empty level, its LUMO is a state of its box. The dipole is the whole cell's, and is positive where its positive end is on top. Bader's charges are from VASP's smooth valence density, in basins that critic2 found, and in tests lay up to 0.23 e from those of our DFT code (about 6% of Si's, and 10% of H's). ", "in_order": [{"state": "the surface before the step", "is": "a minimum", "lengths_Å": {"Si81–O85": 1.62}, "stiff_vibrations_per_cm": [3798, 3822], "bonded_neighbours_Å": {"Si81": "O105 1.61, O78 1.62, O85 1.62, O113 1.63", "O85": "Si61 1.61, Si81 1.62"}, "bader_charges_e": {"Si81": 3.24, "O85": -1.63}, "gap_eV": {"r²SCAN+rVV10": 6.59, "HSE06-D3(BJ)": 7.73}, "band_edges_from_the_vacuum_eV": {"r²SCAN+rVV10": {"highest_filled": -8.41, "lowest_empty": -1.82}, "HSE06-D3(BJ)": {"highest_filled": -9.36, "lowest_empty": -1.63}}, "dipole_e_Å": -0.33, "angles_deg": {"Si81–O85–Si61": 157}}, {"state": "the arriving gas", "is": "a molecule of HF", "lengths_Å": {"F116–H117": 0.92}, "stiff_vibrations_per_cm": [4055], "bonded_neighbours_Å": {"F116": "H117 0.92", "H117": "F116 0.92"}, "bader_charges_e": {"F116": -0.77, "H117": 0.77}, "homo_lumo_gap_eV": {"r²SCAN+rVV10": 9.72, "HSE06-D3(BJ)": 10.73}}, {"state": "the path's start", "is": "a minimum", "energy_eV": -0.66, "lengths_Å": {"Si81–F116": 3.21, "O85–H117": 3.94, "F116–H117": 0.98, "Si81–O85": 1.61}, "stiff_vibrations_per_cm": [2924, 3753, 3825], "bonded_neighbours_Å": {"Si81": "O85 1.61, O78 1.61, O105 1.61, O113 1.65", "O85": "Si81 1.61, Si61 1.61", "F116": "H117 0.98", "H117": "F116 0.98"}, "bader_charges_e": {"Si81": 3.24, "O85": -1.63, "F116": -0.8, "H117": 0.77, "sum over the atoms from the gas": -0.04}, "gap_eV": {"r²SCAN+rVV10": 6.5, "HSE06-D3(BJ)": 7.63}, "dipole_e_Å": -0.3}, {"state": "saddle 1", "is": "a saddle", "energy_eV": -0.06, "lengths_Å": {"Si81–F116": 2.24, "O85–H117": 3.35, "F116–H117": 1.8, "Si81–O85": 1.63}, "angles_deg": {"H117–F116–Si81": 66, "O85–Si81–F116": 167, "F116–H117–O85": 92, "Si81–O85–H117": 35}, "stiff_vibrations_per_cm": [1555, 2720, 3484, 3812], "bonded_neighbours_Å": {"Si81": "O105 1.60, O78 1.61, O85 1.63, O113 1.76, F116 2.24", "O85": "Si61 1.61, Si81 1.63", "F116": "Si81 2.24", "H117": "O113 0.98"}, "bader_charges_e": {"Si81": 3.23, "O85": -1.62, "F116": -0.84, "H117": 0.71, "sum over the atoms from the gas": -0.13}, "gap_eV": {"r²SCAN+rVV10": 6.48, "HSE06-D3(BJ)": 7.6}, "dipole_e_Å": -0.19, "other_bonds_since_the_reactants": "O113–H117 formed"}, {"state": "intermediate 1", "is": "a minimum", "energy_eV": -0.3, "lengths_Å": {"Si81–F116": 1.73, "O85–H117": 3.32, "F116–H117": 2.15, "Si81–O85": 1.71}, "other_bonds_since_the_reactants": "O113–H117 formed"}, {"state": "saddle 2", "is": "a saddle", "energy_eV": 0.0, "lengths_Å": {"Si81–F116": 1.74, "O85–H117": 3.12, "F116–H117": 2.69, "Si81–O85": 1.71}, "angles_deg": {"H117–F116–Si81": 66, "O85–Si81–F116": 168, "F116–H117–O85": 72, "Si81–O85–H117": 54}, "imaginary_wavenumber_per_cm": 336, "stiff_vibrations_per_cm": [1556, 2679, 3822, 3834], "bonded_neighbours_Å": {"Si81": "O78 1.63, O105 1.64, O85 1.71, O113 1.82, F116 1.74", "O85": "Si61 1.60, Si81 1.71", "F116": "Si81 1.74", "H117": "O113 0.96"}, "bader_charges_e": {"Si81": 3.26, "O85": -1.61, "F116": -0.87, "H117": 0.69, "sum over the atoms from the gas": -0.18}, "gap_eV": {"r²SCAN+rVV10": 6.42, "HSE06-D3(BJ)": 7.41}, "dipole_e_Å": 0.11, "other_bonds_since_the_reactants": "O113–H117 formed"}, {"state": "intermediate 2", "is": "a minimum", "energy_eV": -0.07, "lengths_Å": {"Si81–F116": 1.73, "O85–H117": 2.25, "F116–H117": 3.19, "Si81–O85": 1.71}, "other_bonds_since_the_reactants": "O113–H117 formed"}, {"state": "intermediate 3", "is": "a minimum", "energy_eV": -0.21, "lengths_Å": {"Si81–F116": 1.72, "O85–H117": 2.27, "F116–H117": 3.22, "Si81–O85": 1.68}, "other_bonds_since_the_reactants": "O113–H117 formed"}, {"state": "saddle 3", "is": "a saddle", "energy_eV": 0.47, "lengths_Å": {"Si81–F116": 1.69, "O85–H117": 1.26, "F116–H117": 3.28, "Si81–O85": 1.86}, "angles_deg": {"H117–F116–Si81": 30, "O85–Si81–F116": 164, "F116–H117–O85": 90, "Si81–O85–H117": 77}, "imaginary_wavenumber_per_cm": 1040, "stiff_vibrations_per_cm": [1995, 3819, 3828], "bonded_neighbours_Å": {"Si81": "O78 1.62, O105 1.63, O113 1.75, O85 1.86, F116 1.69", "O85": "H117 1.26, Si61 1.63, Si81 1.86", "F116": "Si81 1.69", "H117": "O113 1.18, O85 1.26"}, "bader_charges_e": {"Si81": 3.26, "O85": -1.55, "F116": -0.87, "H117": 0.67, "sum over the atoms from the gas": -0.2}, "gap_eV": {"r²SCAN+rVV10": 6.52, "HSE06-D3(BJ)": 7.52}, "dipole_e_Å": 0.22, "other_bonds_since_the_reactants": "O113–H117 formed"}, {"state": "the path's end", "is": "a minimum", "energy_eV": -0.51, "lengths_Å": {"Si81–F116": 1.62, "O85–H117": 0.96, "F116–H117": 4.38, "Si81–O85": 2.79}, "stiff_vibrations_per_cm": [3645, 3780, 3798], "bonded_neighbours_Å": {"Si81": "O105 1.61, O113 1.61, O78 1.61, F116 1.62", "O85": "H117 0.96, Si61 1.63", "F116": "Si81 1.62", "H117": "O85 0.96"}, "bader_charges_e": {"Si81": 3.24, "O85": -1.47, "F116": -0.85, "H117": 0.68, "sum over the atoms from the gas": -0.17}, "gap_eV": {"r²SCAN+rVV10": 6.6, "HSE06-D3(BJ)": 7.71}, "dipole_e_Å": -0.25}]}, "structures": {"about": "Positions in Å of the reacting groups and the atoms that hold them, with the vacuum along +z. The minima and saddles are r²SCAN+rVV10's. The slab is periodic in its plane, so two bonded atoms may be printed a cell apart.", "the path's start": "Si61 7.44 14.16 11.84; O78 3.82 13.53 12.34; Si81 4.91 13.53 13.52; O85 6.39 13.54 12.90; O105 4.63 14.69 14.60; O113 4.70 12.18 14.45; F116 2.46 12.67 15.42; H117 3.37 12.41 15.16", "saddle 1": "Si61 7.38 14.15 11.88; O78 3.85 13.59 12.26; Si81 4.81 13.51 13.55; O85 6.31 13.52 12.90; O105 4.90 14.62 14.70; O113 4.88 11.82 14.03; F116 2.90 13.04 14.60; H117 4.00 11.63 14.43", "saddle 2": "Si61 7.26 14.10 11.92; O78 3.72 13.58 12.35; Si81 4.68 13.49 13.67; O85 6.14 13.36 12.80; O105 5.27 14.72 14.58; O113 4.77 11.69 13.93; F116 3.32 13.34 14.74; H117 4.97 11.22 14.74", "saddle 3": "Si61 7.35 14.14 11.89; O78 3.81 13.47 12.34; Si81 4.64 13.46 13.73; O85 6.30 13.41 12.89; O105 5.06 14.83 14.50; O113 5.39 11.95 14.21; F116 3.30 13.09 14.69; H117 6.31 12.37 13.60", "the path's end": "Si61 7.52 14.06 11.80; O78 3.61 13.28 12.50; Si81 4.03 13.14 14.05; O85 6.50 13.21 12.74; O105 4.72 14.46 14.65; O113 4.81 11.77 14.39; F116 2.65 13.00 14.89; H117 6.83 12.83 13.56"}, "run_times": ["search for the lowest product with the learned potential PET-MAD and D3(BJ), 2 runs (115 to 117 atoms): 523 to 572 s each on 16 vCPUs (AMD EPYC).", "relaxations with the learned potential PET-MAD and D3(BJ) (115 atoms): 495 s on 8 vCPUs (AMD EPYC).", "search for the step's paths with the learned potential PET-MAD and D3(BJ) (117 atoms): 3,881 s on 16 vCPUs (AMD EPYC).", "starts for a second search with the learned potential PET-MAD and D3(BJ) (117 atoms): 540 s on 8 vCPUs (AMD EPYC).", "searches for saddles and their ends with a learned potential, and not DFT (117 atoms): 20 s on one shared H100.", "single points on a second search's paths with the learned potential PET-MAD and D3(BJ) (117 atoms): 82 s on 4 vCPUs (AMD EPYC).", "first guesses at the step's saddles with the learned potential PET-MAD and D3(BJ) (117 atoms): 502 s on 16 vCPUs (AMD EPYC).", "relaxations with a learned potential, and not DFT (117 atoms): 39 s on one shared H100.", "checks of the proposed structures with the learned potential PET-MAD and D3(BJ) (117 atoms): 24 s on 8 vCPUs (Intel Xeon).", "single points of a molecule or a capped cluster in HSE06-D3(BJ), ωB97M-V, r²SCAN+rVV10, in a triple-zeta basis, in PySCF, 2 runs (2 to 12 atoms): 10 to 60 s each on 8 vCPUs (AMD EPYC).", "CCSD(T) of a molecule or a capped cluster in a triple-zeta basis, with MP2 in a quadruple-zeta one, in PySCF, 2 runs (2 to 12 atoms): 10 to 120 s each on 8 vCPUs (AMD EPYC)."]}